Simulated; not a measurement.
{"formula": "Ag3PSe4", "space_group": "Pmn2_1", "property": "core-level shift in X-ray photoemission", "of": {"line": "P 2p", "reference": "CoP, in space group 62"}, "method": {"name": "r²SCAN without spin–orbit coupling, with a core electron taken out of one atom in a supercell of 32 atoms, and the valence electrons relaxed (ΔSCF). Our own script subtracts the reference crystal's result", "program": "VASP 6.6.1, with our DFT code and pydefect 0.10.1 for a charged supercell's images", "known_error": "In our tests on 31 lines of mostly covalent crystals with a gap and no oxygen or halogen, it missed the measured shifts by 0.3 eV on average, usually too high, and by about 0.9 in diamond, AlN and ZnS, while in ionic oxides most shifts were about 1 eV too high."}, "notes": ["The hole leaves the supercell charged. The screening part includes a correction of +0.28 eV for its periodic images, with the electrons' permittivity of 8.0 to 8.3 that our DFT code gives in r²SCAN.", "Counted from the valence band's top, as the known error's measurements of such crystals are too, a shift tells as much of that top as of the atom's charge. Counted from the Fermi level, as most spectra are, the line would lie higher by up to that top's real distance from the conduction band. The top is r²SCAN's, whose error differs between kinds of state, so a small shift between two crystals with unlike tops may be the functional's.", "A positive shift is a higher binding energy than the reference's. The initial-state part is from the level's depth in the ground state, and the screening part is positive where the hole is screened less well than in the reference. Satellites, vibrations and surfaces are left out.", "The level's depth is from the crystal's own cell, and the screening part from two runs of the supercell with the same settings, with the hole and without. There the hole's atom is a species of its own, and the others may have softer PAW files.", "The reference was calculated at its measured structure.", "The remaining notes are on the crystal's structure and ground state.", "r²SCAN puts Cu's and Ag's filled d levels too high, so such a compound's gap is typically 0.6 to 1.1 eV too narrow, and can close."], "caution": "The crystal's structure or ground state is in some doubt; see the notes after the results.", "structure": {"cell": {"a": 7.959, "b": 7.343, "c": 6.674}, "sites": [["Ag", "2a", 0, 0.1622, 0], ["Ag", "4b", 0.2045, 0.2793, 0.3778], ["P", "2a", 0, 0.7984, 0.4077], ["Se", "2a", 0, 0.0645, 0.5694], ["Se", "2a", 0, 0.8105, 0.0744], ["Se", "4b", 0.2252, 0.6372, 0.5032]], "relaxed_in": "r²SCAN", "starting_structure": "a calculated one from the Materials Project"}, "values": {"binding_energy_from_the_valence_band_top_eV": 130.95, "binding_energy_shift_eV": 1.45, "initial_state_part_eV": 0.94, "screening_part_eV": 0.5, "counted_from": "the valence band's top", "reference_counted_from": "the Fermi level"}, "ground_state": {"method": "r²SCAN", "program": "our DFT code", "energy_above_hull_meV_per_atom": 2, "magnetic_order": "none"}, "notes_on_the_results": {"notes": ["The remaining notes are on the crystal's structure and ground state.", "The crystal's relaxation moved far from the starting structure."]}, "run_times": {"this_property": ["Our DFT code, r²SCAN DFPT permittivity and Born charges with their ground state (16 atoms, 96 k-points, further k-points of its own for the field's response): 77 s on 16 vCPUs (AMD EPYC).", "pydefect, image-charge correction: 1 s on 4 vCPUs (Intel Xeon).", "Its runs, timed or not, include those on its reference."]}}